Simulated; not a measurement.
{"material": "amorphous SiO₂/largely crystalline HfO₂ with an oxide layer of 75% Ga and 25% Al", "family": "dipole layers between amorphous silica and largely crystalline hafnia", "design": {"dopant": "Al", "codopant": "Ga", "share": 75}, "added_cations_1e14_per_cm2": {"Al": 1.81, "Ga": 5.44}, "method": "Learned potentials made this structure. NEP89 quenched the two films, and PET-MAD relaxed them, and then, with every mass set to 25 u, melted the middle of the stack at 5000 K, held it at 3200 K for 4.5 ps, cooled it to 1400 K in 9 ps and then to 100 K, and relaxed it. r²SCAN at 500 eV (PAW, Γ point, dipole correction) then relaxed it for up to 12 steps, towards 0.12 eV/Å. Atoms tagged 0 stayed where the potentials put them, and those tagged 2 moved as one body. The undoped stacks' and crystalline oxides' values were calculated beforehand in the DFT code, with the same PAW files. A threshold shift is the vacuum step of a blank, which is the same stack with a layer of HfO₂, less this stack's.", "check_against_measurements": "This method missed its check: for six elements, differences between mean shifts were 0.32 V off, where 0.25 was allowed and predicting no change gives 0.44. That supports a large change's direction, and not its size. The other quantities are unchecked. Measured with Al alone, in other stacks: +40 mV for each 10¹⁴/cm² (Suarez-Segovia et al., IEEE Electron Device Letters), and +0.12 V for 0.56 nm of its oxide (Zheng et al., IEEE Transactions on Electron Devices, 2022). No measured shift was compared for Ga.", "limits": "There is no silicon channel, gate metal or fixed charge, and the layer was put at the interface by hand. The potentials have no explicit long-range electrostatics. PET-MAD's energies favour large dipoles more than r²SCAN's do, so it probably exaggerates differences between layers. The slab's free faces can set its gap. The melt's height is fixed by an assumed volume for each oxide, which the added thickness mostly repeats.", "note": "This is one small glass. Its step scatters from glass to glass by 0.6 to 1.2 V, depending on the layer, so only the mean of many is a prediction. A state's shares are as the DFT code divides it among the atoms, and another division would give other shares.", "zero_of_the_shifts": "The blank only adds HfO₂ to HfO₂, which should shift nothing, yet its vacuum step lies 0.26 ± 0.05 V from that of the stack with no layer, for an unknown cause. So the zero of these shifts is unsure by about that much, and those from the blank were mostly more negative than the measured ones.", "threshold_shift_of_all_cells_V": {"mean": 0.098, "standard_error": 0.073, "cells": 128, "mean_from_the_stack_with_no_layer": 0.363}, "r2SCAN": {"vacuum_step_hafnia_less_silica_eV": -1.05, "slab_gap_eV": 4.156, "highest_filled_state_shares": {"O": 0.96, "Si": 0.0, "Hf": 0.04, "Ga": 0.0, "Al": 0.0}, "lowest_empty_state_shares": {"O": 0.54, "Si": 0.13, "Hf": 0.05, "Ga": 0.28, "Al": 0.01}, "threshold_shift_V": -0.645, "largest_force_left_eV_per_angstrom": 0.088, "dopants": {"Al": {"effective_coordination_number": 4.41, "oxygen_bond_angstrom": 1.811, "share_of_its_oxygens_on_Si": 0.33, "share_of_its_oxygens_on_Hf": 0.56}, "Ga": {"effective_coordination_number": 4.13, "oxygen_bond_angstrom": 1.873, "share_of_its_oxygens_on_Si": 0.42, "share_of_its_oxygens_on_Hf": 0.58}}, "Si_O_Si_bridges": 39, "oxygens_on_one_Si": 18, "O_O_bonds": 0}, "structure_from_the_learned_potentials": {"cell_angstrom": [10.5, 10.5, 29.0], "elements": "O O O O O Si Si O O O O O O O Si O O Si O O O Si Si Si Si O O Si O O O Si O Si O O O O O O O Si O O O Si O Si O O Si Si O O Si O Si O O Si Si O O O Si O Si O O Si O Si O O O O Hf Hf O Hf Hf O O O O O O O O Hf O O Hf Hf O Hf O Hf Hf O O O Hf O Hf Hf O Hf O Hf O O O O Hf O Hf Hf O Hf O Hf O Hf O O O O O O O O O O O O O O O Hf Hf Hf O O Ga O O O O Ga O Al O O O O O O Ga Ga O Ga Al Ga", "tags": "00010000110000011110000101110100111110010010011010111110110100111001111021121221221111122221212221111121122211212212122211121112221211222121211211111111111111111111", "positions_angstrom": [[8.595, 2.858, 5.465], [7.49, 2.323, 7.775], [4.572, 2.184, 8.06], [4.364, 4.016, 12.396], [8.938, 7.068, 8.716], [7.246, 3.088, 6.366], [4.482, 1.883, 6.47], [7.182, 4.684, 6.649], [9.089, 3.731, 9.734], [6.445, 0.359, 9.558], [0.291, 10.341, 8.13], [3.583, 8.041, 6.013], [9.866, 8.601, 6.423], [5.073, 6.066, 6.577], [10.054, 2.414, 6.067], [10.182, 4.81, 12.034], [2.129, 5.447, 12.517], [5.188, 1.444, 9.428], [3.856, 0.694, 9.898], [5.875, 2.416, 5.786], [7.478, 7.368, 6.615], [3.532, 6.531, 6.617], [8.811, 2.454, 8.697], [4.346, 8.268, 12.19], [6.568, 6.095, 7.152], [7.99, 6.034, 11.08], [3.508, 9.344, 13.099], [3.706, 0.373, 13.62], [2.935, 6.519, 8.138], [3.407, 5.049, 10.212], [10.207, 0.818, 5.729], [3.209, 9.513, 6.601], [5.022, 0.318, 14.67], [1.292, 6.718, 18.699], [0.33, 5.806, 14.545], [5.042, 1.491, 17.604], [9.214, 1.221, 9.612], [2.65, 5.409, 5.803], [6.499, 6.269, 8.773], [5.482, 2.632, 10.478], [4.184, 0.282, 6.225], [2.167, 3.931, 6.344], [0.844, 5.416, 9.744], [8.343, 9.506, 8.242], [10.048, 2.59, 7.677], [7.62, 6.897, 9.793], [4.219, 1.406, 12.477], [9.527, 10.202, 9.139], [6.613, 2.606, 12.83], [0.786, 3.398, 5.641], [3.561, 5.259, 11.801], [6.826, 8.786, 17.031], [8.99, 9.607, 10.569], [1.573, 10.262, 10.459], [0.829, 4.935, 13.24], [2.064, 4.099, 7.979], [3.044, 9.832, 9.789], [4.195, 6.679, 12.168], [1.741, 9.798, 6.005], [10.5, 4.21, 10.463], [8.673, 8.107, 7.447], [3.147, 9.31, 8.203], [2.385, 7.874, 18.946], [3.873, 8.723, 10.685], [7.275, 9.818, 10.609], [3.262, 2.797, 5.94], [2.335, 5.307, 9.05], [6.866, 8.28, 10.278], [6.902, 10.378, 12.065], [5.199, 2.66, 12.08], [5.767, 8.218, 13.101], [0.245, 10.005, 6.539], [3.92, 2.687, 23.468], [4.888, 6.307, 19.767], [4.918, 4.458, 17.974], [1.478, 2.687, 23.529], [8.736, 0.525, 19.51], [2.627, 4.436, 23.103], [9.128, 7.936, 21.514], [9.07, 7.889, 19.348], [0.039, 6.185, 22.004], [9.168, 9.691, 23.465], [7.928, 6.085, 19.396], [0.198, 7.147, 17.548], [4.704, 9.753, 19.846], [7.39, 10.309, 17.143], [5.045, 2.725, 19.9], [9.168, 2.69, 23.467], [6.726, 2.688, 23.522], [2.626, 0.936, 23.102], [6.407, 0.938, 21.704], [10.086, 3.817, 17.75], [7.873, 4.438, 23.096], [3.608, 4.437, 19.436], [1.478, 9.684, 23.527], [0.041, 2.688, 21.998], [9.13, 0.944, 21.511], [8.418, 1.961, 13.418], [3.839, 1.01, 19.285], [8.816, 5.282, 16.095], [2.542, 2.759, 19.479], [9.974, 9.104, 15.577], [2.627, 7.935, 23.104], [2.244, 0.587, 18.279], [7.09, 4.414, 15.423], [5.289, 6.188, 21.994], [6.403, 4.438, 21.705], [7.874, 7.937, 23.096], [6.147, 6.118, 16.059], [9.076, 0.232, 16.082], [3.88, 0.938, 21.517], [6.796, 2.494, 15.76], [6.727, 6.189, 23.52], [3.92, 9.69, 23.474], [8.836, 4.094, 19.267], [3.878, 7.942, 21.518], [6.258, 6.051, 18.131], [7.876, 0.938, 23.094], [1.155, 0.937, 21.713], [0.042, 9.686, 21.998], [7.723, 9.353, 19.538], [0.987, 2.155, 18.303], [9.564, 2.033, 15.248], [5.289, 2.688, 21.996], [1.464, 2.912, 16.47], [9.862, 0.889, 17.844], [2.11, 5.342, 18.519], [1.153, 4.439, 21.717], [1.48, 6.186, 23.535], [3.923, 6.188, 23.471], [10.227, 9.584, 19.882], [6.728, 9.689, 23.522], [8.132, 7.771, 17.302], [0.125, 6.413, 19.873], [9.124, 4.444, 21.512], [3.876, 4.442, 21.514], [9.168, 6.187, 23.476], [10.26, 2.62, 19.927], [1.155, 7.932, 21.716], [9.619, 7.173, 15.734], [5.289, 9.689, 21.999], [10.248, 3.861, 15.693], [7.708, 2.349, 19.324], [6.405, 7.939, 21.706], [2.454, 2.57, 14.961], [5.644, 8.083, 17.912], [6.495, 5.433, 13.698], [1.014, 2.948, 10.613], [9.881, 1.406, 12.303], [0.682, 1.239, 11.097], [7.312, 4.235, 17.765], [5.229, 1.736, 15.826], [6.493, 8.624, 15.421], [1.112, 3.523, 13.994], [2.354, 0.873, 14.297], [7.927, 0.281, 14.401], [8.327, 7.097, 14.08], [4.169, 2.942, 15.196], [6.139, 2.85, 18.338], [8.176, 5.595, 12.828], [8.657, 4.004, 13.954], [6.482, 9.833, 13.825], [6.487, 7.074, 14.461], [4.086, 8.059, 19.527]]}, "structure_after_r2SCAN": {"cell_angstrom": [10.5, 10.5, 29.0], "elements": "O O O O O Si Si O O O O O O O Si O O Si O O O Si Si Si Si O O Si O O O Si O Si O O O O O O O Si O O O Si O Si O O Si Si O O Si O Si O O Si Si O O O Si O Si O O Si O Si O O O O Hf Hf O Hf Hf O O O O O O O O Hf O O Hf Hf O Hf O Hf Hf O O O Hf O Hf Hf O Hf O Hf O O O O Hf O Hf Hf O Hf O Hf O Hf O O O O O O O O O O O O O O O Hf Hf Hf O O Ga O O O O Ga O Al O O O O O O Ga Ga O Ga Al Ga", "tags": "00010000110000011110000101110100111110010010011010111110110100111001111021121221221111122221212221111121122211212212122211121112221211222121211211111111111111111111", "positions_angstrom": [[8.595, 2.858, 5.465], [7.49, 2.323, 7.775], [4.572, 2.184, 8.06], [4.294, 3.896, 12.381], [8.938, 7.068, 8.716], [7.246, 3.088, 6.366], [4.482, 1.883, 6.47], [7.182, 4.684, 6.649], [9.094, 3.73, 9.72], [6.445, 0.317, 9.53], [0.291, 10.341, 8.13], [3.583, 8.041, 6.013], [9.866, 8.601, 6.423], [5.073, 6.066, 6.577], [10.054, 2.414, 6.067], [10.186, 4.768, 11.988], [2.135, 5.403, 12.47], [5.201, 1.416, 9.408], [3.865, 0.675, 9.87], [5.875, 2.416, 5.786], [7.478, 7.368, 6.615], [3.532, 6.531, 6.617], [8.811, 2.454, 8.697], [4.365, 8.168, 12.105], [6.568, 6.095, 7.152], [8.014, 5.976, 11.024], [3.493, 9.2, 13.024], [3.683, 0.23, 13.532], [2.935, 6.519, 8.138], [3.414, 4.964, 10.176], [10.207, 0.818, 5.729], [3.209, 9.513, 6.601], [5.001, 0.164, 14.569], [1.237, 6.425, 18.551], [0.333, 5.658, 14.486], [5.0, 1.25, 17.456], [9.172, 1.209, 9.601], [2.65, 5.409, 5.803], [6.499, 6.269, 8.773], [5.513, 2.579, 10.48], [4.184, 0.282, 6.225], [2.167, 3.931, 6.344], [0.847, 5.419, 9.739], [8.343, 9.506, 8.242], [10.048, 2.59, 7.677], [7.631, 6.88, 9.781], [4.195, 1.28, 12.402], [9.527, 10.202, 9.139], [6.544, 2.518, 12.878], [0.786, 3.398, 5.641], [3.563, 5.168, 11.763], [6.838, 8.597, 16.945], [9.015, 9.579, 10.556], [1.606, 10.231, 10.474], [0.849, 4.835, 13.176], [2.064, 4.099, 7.979], [3.063, 9.81, 9.78], [4.226, 6.583, 12.074], [1.741, 9.798, 6.005], [10.514, 4.185, 10.43], [8.673, 8.107, 7.447], [3.147, 9.31, 8.203], [2.32, 7.589, 18.795], [3.916, 8.676, 10.616], [7.299, 9.794, 10.578], [3.262, 2.797, 5.94], [2.335, 5.307, 9.05], [6.884, 8.255, 10.281], [6.944, 10.373, 12.036], [5.164, 2.56, 12.071], [5.79, 8.124, 12.99], [0.245, 10.005, 6.539], [3.833, 2.421, 23.318], [4.81, 6.05, 19.613], [4.868, 4.213, 17.806], [1.391, 2.421, 23.378], [8.668, 0.272, 19.341], [2.54, 4.17, 22.953], [9.04, 7.67, 21.364], [8.998, 7.647, 19.229], [-0.048, 5.919, 21.854], [9.081, 9.425, 23.314], [7.856, 5.853, 19.257], [0.205, 6.844, 17.362], [4.613, 9.489, 19.691], [7.454, 10.109, 17.09], [5.004, 2.476, 19.743], [9.08, 2.424, 23.317], [6.639, 2.422, 23.371], [2.539, 0.67, 22.952], [6.32, 0.672, 21.553], [10.028, 3.599, 17.613], [7.786, 4.172, 22.945], [3.574, 4.169, 19.288], [1.391, 9.418, 23.377], [-0.046, 2.422, 21.848], [9.043, 0.678, 21.36], [8.379, 1.787, 13.334], [3.78, 0.758, 19.12], [8.76, 5.094, 15.961], [2.502, 2.492, 19.373], [9.995, 8.925, 15.476], [2.54, 7.669, 22.954], [2.204, 0.375, 18.09], [7.046, 4.234, 15.263], [5.202, 5.922, 21.844], [6.316, 4.172, 21.554], [7.787, 7.671, 22.946], [6.125, 5.936, 15.919], [9.117, 0.053, 15.973], [3.792, 0.672, 21.366], [6.785, 2.308, 15.682], [6.64, 5.923, 23.37], [3.833, 9.424, 23.324], [8.779, 3.86, 19.122], [3.791, 7.676, 21.367], [6.197, 5.82, 17.986], [7.789, 0.672, 22.944], [1.068, 0.671, 21.562], [-0.045, 9.42, 21.847], [7.651, 9.094, 19.434], [0.958, 1.963, 18.171], [9.556, 1.863, 15.126], [5.202, 2.422, 21.845], [1.448, 2.756, 16.352], [9.874, 0.675, 17.735], [2.048, 5.042, 18.405], [1.066, 4.173, 21.567], [1.393, 5.92, 23.385], [3.836, 5.922, 23.321], [10.156, 9.326, 19.718], [6.641, 9.423, 23.372], [8.14, 7.575, 17.176], [0.058, 6.146, 19.714], [9.038, 4.178, 21.362], [3.789, 4.176, 21.364], [9.081, 5.921, 23.325], [10.197, 2.384, 19.782], [1.068, 7.666, 21.565], [9.61, 7.0, 15.629], [5.202, 9.423, 21.848], [10.222, 3.696, 15.578], [7.664, 2.102, 19.152], [6.318, 7.673, 21.555], [2.443, 2.437, 14.851], [5.652, 7.864, 17.793], [6.491, 5.311, 13.553], [1.028, 2.924, 10.58], [9.905, 1.337, 12.26], [0.761, 1.221, 11.124], [7.262, 4.026, 17.638], [5.214, 1.565, 15.708], [6.495, 8.471, 15.333], [1.124, 3.394, 13.866], [2.322, 0.738, 14.181], [7.928, 0.107, 14.343], [8.325, 6.961, 13.971], [4.165, 2.781, 15.087], [6.104, 2.616, 18.177], [8.198, 5.467, 12.744], [8.643, 3.833, 13.829], [6.476, 9.698, 13.759], [6.489, 6.931, 14.352], [4.003, 7.799, 19.387]]}, "run_times": ["melt and quench of 2 cells with the learned potential PET-MAD, 64 runs (164 atoms): 2,758 to 4,999 s each on 4 vCPUs (AMD EPYC, Intel Xeon).", "r²SCAN relaxation, 128 runs (164 atoms): 114 to 558 s each on 16 vCPUs (AMD EPYC, Intel Xeon).", "HSE06 single point, 4 runs (164 atoms): 427 to 525 s each on 16 vCPUs (AMD EPYC)."]}